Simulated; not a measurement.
{"formula": "SrFe2Al10", "space_group": "Cmcm", "property": "plasma frequency and Fermi velocity", "method": {"name": "r²SCAN", "program": "The DFT code and BoltzTraP2 26.3.1", "known_error": "In our tests on 28 metals, its plasma frequencies missed the measured ones by 13% in the median and were mostly too high, most of all in the magnets Fe and FeSn, at 1.7 and 2.6 times the measured."}, "notes": ["BoltzTraP2 interpolated the bands from 1062 irreducible k-points. The sums over the Fermi surface are at 300 K, without spin–orbit coupling. The plasma frequency is Drude's, unscreened. All electrons are taken to have one mean free path λ, which isn't calculated. Correlations that make electrons heavier are left out.", "These are the figures of the magnetic order that is given, and can change much with that order.", "The remaining notes are on the crystal's structure and ground state.", "r²SCAN puts the magnetic metals Cr, Fe and Co too low in energy beside many of their compounds, so one that has been made can seem unstable, most of all where that element is among its competing phases.", "r²SCAN can give a metal moments that are too large, or that the real one lacks, and can choose the wrong order."], "structure": {"cell": {"a": 9.022, "b": 10.223, "c": 9.099}, "sites": [["Sr", "4c", 0, 0.1179, 0.25], ["Fe", "8d", 0.25, 0.25, 0], ["Al", "8e", 0.2319, 0, 0], ["Al", "8f", 0, 0.1699, 0.6], ["Al", "8f", 0, 0.3794, 0.0561], ["Al", "8g", 0.1489, 0.6236, 0.25], ["Al", "8g", 0.2321, 0.3588, 0.25]], "relaxed_in": "r²SCAN", "starting_structure": "a calculated one from the Alexandria database"}, "values": {"plasma_frequency_eV": 1.78, "rms_fermi_velocity_1e5_m_per_s": 2.51, "resistivity_times_mean_free_path_1e-16_ohm_m2": 43.5, "lowest_plasma_frequency_eV": 1.5, "highest_plasma_frequency_eV": 2.03, "resistivity_times_mean_free_path_along_best_axis_1e-16_ohm_m2": 33.7, "resistivity_times_mean_free_path_along_worst_axis_1e-16_ohm_m2": 56.2}, "ground_state": {"method": "r²SCAN", "program": "dft", "energy_above_hull_meV_per_atom": 33, "magnetic_order": "antiferromagnetic"}, "notes_on_the_results": {"notes": ["The plasma frequency is 2.03 eV along b, 1.78 along a and 1.50 along c, with a root mean square of 1.78. On their own k-mesh, these sums have 0.31 states per eV and atom at the Fermi level.", "The resistivity times λ is 33.7 × 10⁻¹⁶ Ω m² along b, 46.4 along a and 56.2 along c, with a harmonic mean of 43.5."]}, "run_times": {"this_property": ["r²SCAN single point with band energies, 8 runs (26 atoms, 240 k-points, spin-polarised): from 55 s (bands at 57 k-points) to 2.3 min (bands at 531 k-points) on 16 vCPUs, summing to 12 min.", "BoltzTraP2, band interpolation and Boltzmann transport, 4 runs (26 atoms, 14 bands): from 3 s (57 irreducible k-points) to 7 s (1,062 irreducible k-points) on 4 vCPUs (AMD EPYC), summing to 16 s.", "Together these used 3.3 vCPU-hours."]}}